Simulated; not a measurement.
{"formula": "CsKF3", "space_group": "P2_1/m", "property": "relaxed structure and formation energy", "method": {"name": "r²SCAN", "program": "dft", "known_error": "On oxides and halides in our tests, it missed measured formation enthalpies by 0.07 eV per atom and volumes by 1% on average. Its competing phases and elements may have used any of our builds. Put on one zero, their energies agreed within 0.13 meV per atom in nine of ten, but about one magnetic run in fifty ended in another state."}, "notes": ["DFT took every step of the relaxation. No distortion of lower symmetry was looked for, except any that an order of spins or orbitals brings, so the crystal may be unstable against one.", "The hull is built from a list of measured and predicted phases of these elements, in the same method. Most of those were relaxed by a learned potential and then loosely by DFT, which in a few left the potential's cell as it was.", "A label such as F1 counts that element's sites, in the structure's order.", "The formation energy is relative to bcc Cs, bcc K and F₂ molecules.", "Our list of phases has no other structure of this formula, so none was compared.", "Where the moments lie on non-metals, the gap in r²SCAN can be far narrower than a hybrid functional's.", "r²SCAN can choose the wrong magnetic order, or give one to a crystal that really has none."], "caution": "Some of these results are doubtful; see the notes after them.", "structure": {"cell": {"a": 4.212, "b": 5.571, "c": 8.984, "beta": 98.95}, "sites": [["Cs", "2e", 0.1518, 0.25, 0.1502], ["K", "2e", 0.2847, 0.25, 0.5842], ["F", "2e", 0.5372, 0.25, 0.8986], ["F", "2e", 0.7222, 0.25, 0.3958], ["F", "2e", 0.8484, 0.25, 0.7589]], "relaxed_in": "r²SCAN", "before_relaxation": {"source": "a calculated one from the Alexandria database", "space_group": "Cmcm", "cell": {"a": 5.148, "b": 18.218, "c": 5.644}, "sites": [["Cs", "4c", 0, 0.1697, 0.25], ["K", "4c", 0, 0.4306, 0.25], ["F", "4c", 0, 0.5691, 0.25], ["F", "8g", 0.1939, 0.8166, 0.25]]}}, "values": {"formation_energy_eV_per_atom": -2.364, "energy_above_hull_meV_per_atom": 37, "cohesive_energy_eV_per_atom": 3.2, "band_gap_eV": 1.47, "gap_is_direct": true, "least_direct_gap_eV": 1.47, "density_g_per_cm3": 3.65, "volume_Å3_per_atom": 20.82, "magnetic_order": "ferromagnetic", "kind_of_order_is_decided_in_this_method": false, "net_moment_μB_per_formula_unit": 1.0, "dimensions_of_bonding": 3, "is_polar": false, "nearest_neighbours_Å": {"F–F": 1.95, "K–F": 2.6, "Cs–F": 2.9}, "neighbours": {"Cs": "8 F at 2.90 to 3.16 Å [1 more F at 3.55 Å]", "K": "7 F at 2.60 to 2.86 Å", "F1": "1 F at 1.95 Å, 1 K at 2.86 Å and 4 Cs (1 at 2.98, 2 at 3.14 and 1 at 3.16 Å)", "F2": "4 K (2 at 2.69 and 2 at 2.79 Å) and 2 Cs at 3.00 and 3.06 Å", "F3": "1 F at 1.95 Å, 2 K at 2.60 and 2.63 Å and 2 Cs at 2.90 Å"}, "shortest_distances_of_other_pairs_Å": {"K–K": 3.77, "Cs–K": 3.85, "Cs–Cs": 3.95}, "lowest_mixture_of_other_formulas": [{"formula": "CsF2", "space_group": "I4/mmm", "share_of_atoms": 0.6, "formation_energy_eV_per_atom": -2.049, "structure_is_from": "Alexandria"}, {"formula": "KF", "space_group": "Fm-3m", "share_of_atoms": 0.4, "formation_energy_eV_per_atom": -2.929, "structure_is_from": "the Materials Project"}], "energy_above_that_mixture_meV_per_atom": 37}, "notes_on_the_results": {"notes": ["The crystal's relaxation began in space group Cmcm with 10 atoms in the primitive cell, and didn't keep that symmetry.", "The magnetic order is undecided, since the lowest states are too close to rank with confidence.", "The band gap is direct, at the zone-boundary point k = (0.5, 0, 0). Both edges of the gap belong to the minority spin. Here k is in the reciprocal axes of the conventional cell."]}, "run_times": {"relaxation_and_ground_state": ["The learned potential PET-MAD, first guess at the structure, which DFT may not use (10 atoms): 14 s on 4 vCPUs (AMD EPYC).", "r²SCAN single point, 47 runs: from 4 s (10 atoms, 48 k-points, light settings) to 37 s (20 atoms, 24 k-points, spin-polarised, light settings) on 4 vCPUs, summing to 11 min.", "r²SCAN single point, 25 runs (spin-polarised): from 4 s (20 atoms, 18 k-points, light settings) to 53 s (20 atoms, 120 k-points) on 16 vCPUs, summing to 6.8 min.", "r²SCAN relaxation, 10 runs (spin-polarised): from 5 s (20 atoms, 24 k-points, 2 steps) to 2.4 min (20 atoms, 96 k-points, 14 steps) on 16 vCPUs, summing to 8.6 min.", "r²SCAN relaxation, 2 runs (10 atoms, 36 k-points, spin-polarised, 5 steps): 21 to 26 s each on 4 vCPUs (Intel Xeon).", "r²SCAN single point, 4 runs (spin-polarised, light settings): from 22 s (20 atoms, 18 k-points) to 72 s (20 atoms, 96 k-points) on 16 vCPUs (Intel Xeon), summing to 2.5 min.", "r²SCAN single point, 6 runs (spin-polarised, light settings): from 9 s (10 atoms, 36 k-points) to 84 s (10 atoms, 144 k-points) on 4 vCPUs, summing to 3.5 min.", "r²SCAN single point with band energies, 2 runs (10 atoms, 210 k-points, spin-polarised): 19 s (bands at 87 k-points) and 19 s (bands at 14 k-points) on 16 vCPUs (Intel Xeon).", "Together these used 5.9 vCPU-hours."]}}